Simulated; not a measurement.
{"formula": "Co3Fe4(PO4)6", "space_group": "P-1", "property": "band gap", "method": {"name": "HSE06, without phonons or spin–orbit coupling", "program": "dft", "known_error": "In our tests on 44 magnetic insulators of 3d metals, HSE06 missed the measured gap, mostly an edge of absorption, by 0.7 eV on average, and was usually too wide."}, "notes": ["Whether the gap is direct is judged in the zone of the magnetic cell, which is twice as large as the crystal's primitive cell and folds its bands.", "Excitations within a partly filled d shell can absorb light far below this gap.", "The remaining notes are on the crystal's structure and ground state.", "r²SCAN+U can choose the wrong magnetic order, or give one to a crystal that really has none."], "structure": {"cell": {"a": 6.354, "b": 7.927, "c": 9.314, "alpha": 104.48, "beta": 108.65, "gamma": 101.6}, "sites": [["Co", "1a", 0, 0, 0], ["Co", "2i", 0.2931, 0.8099, 0.2895], ["Fe", "2i", 0.0469, 0.7243, 0.5281], ["Fe", "2i", 0.3827, 0.4515, 0.1144], ["P", "2i", 0.0899, 0.5919, 0.8317], ["P", "2i", 0.2264, 0.1483, 0.7709], ["P", "2i", 0.3927, 0.2253, 0.3681], ["O", "2i", 0.0157, 0.1892, 0.6614], ["O", "2i", 0.0616, 0.5479, 0.6526], ["O", "2i", 0.1095, 0.7847, 0.9152], ["O", "2i", 0.1246, 0.5391, 0.1629], ["O", "2i", 0.2108, 0.9498, 0.7078], ["O", "2i", 0.2267, 0.1979, 0.9438], ["O", "2i", 0.2483, 0.2737, 0.4648], ["O", "2i", 0.2657, 0.0355, 0.2349], ["O", "2i", 0.309, 0.538, 0.9148], ["O", "2i", 0.373, 0.7746, 0.51], ["O", "2i", 0.4475, 0.3657, 0.2888], ["O", "2i", 0.4555, 0.2671, 0.7751]], "relaxed_in": "r²SCAN+U (U = 2.3 eV on Co and 2.5 eV on Fe)", "starting_structure": "a measured one from the Crystallography Open Database"}, "values": {"band_gap_eV": 2.75, "gap_type": "direct", "least_direct_gap_eV": 2.75, "sizes_of_the_largest_moments_within_atomic_spheres_μB": {"Fe": 4.01, "Co": 2.65, "O": 0.12}}, "ground_state": {"method": "r²SCAN+U", "program": "dft", "energy_above_hull_meV_per_atom": 0, "band_gap_eV": 1.93, "magnetic_order": "antiferromagnetic"}, "run_times": {"this_property": ["HSE06 single point with band energies (74 atoms, 8 k-points, bands at 3 k-points, spin-polarised): 2.7 min on 32 vCPUs (AMD EPYC)."]}}